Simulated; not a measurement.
{"formula": "C13H14F2N6O2", "space_group": "P-1", "property": "effective masses", "method": {"name": "r²SCAN+rVV10 without spin–orbit coupling or phonons, as the bare bands' conductivity masses, averaged over each edge's carriers at 300 K", "program": "The DFT code and BoltzTraP2 26.3.1"}, "notes": ["A carrier's mass is the harmonic mean over directions.", "The distance to the next band is the least at one k-point, among the states within 0.1 eV of the edge.", "A density-of-states mass gives the effective density of states at 300 K, and can lie under the conductivity mass where a band isn't parabolic.", "Values are capped at 50 mₑ. A heavier mass is only rough, and the interpolation's noise can make it far too light.", "Coordinates of k are in the reciprocal axes of the conventional cell.", "The remaining notes are on the crystal's structure and ground state.", "In a crystal of molecules, the gap in r²SCAN+rVV10 was typically 35 to 45% narrower than by G₀W₀ in our tests."], "values": {"electron_mass_mₑ": 4.2, "electron_masses_by_direction_mₑ": {"at 7° from [110]": 2.7, "at 33° from [1−10]": 3.8, "at 7° from the normal to the ab plane": 11}, "electron_density_of_states_mass_mₑ": 3.4, "effective_density_of_conduction_states_at_300_K_per_cm3": 1.6e+20, "conduction_bottom_at": "zone-boundary point k = (0, 0, 0.5)", "distance_to_the_next_conduction_band_eV": 0.03, "hole_mass_mₑ": 7.0, "hole_masses_by_direction_mₑ": {"along b": 2.6, "at 16° from [10−1]": 31, "at 21° from a": "over 50"}, "hole_density_of_states_mass_mₑ": 10, "effective_density_of_valence_states_at_300_K_per_cm3": 8.3e+20, "valence_top_at": "zone-boundary point k = (0.5, 0, 0)", "distance_to_the_next_valence_band_eV": 0.03}, "structure": {"cell": {"a": 5.495, "b": 11.53, "c": 11.8, "alpha": 71.16, "beta": 78.07, "gamma": 85.63}, "sites": [["C", "2i", 0.0496, 0.3239, 0.0931], ["C", "2i", 0.0549, 0.9616, 0.6794], ["C", "2i", 0.0896, 0.6927, 0.0796], ["C", "2i", 0.1094, 0.2293, 0.8996], ["C", "2i", 0.1218, 0.6451, 0.983], ["C", "2i", 0.1485, 0.1809, 0.7914], ["C", "2i", 0.1645, 0.0395, 0.8387], ["C", "2i", 0.2293, 0.4465, 0.5966], ["C", "2i", 0.252, 0.2481, 0.0761], ["C", "2i", 0.2764, 0.2036, 0.9788], ["C", "2i", 0.3867, 0.2369, 0.7005], ["C", "2i", 0.4266, 0.5462, 0.6682], ["C", "2i", 0.4116, 0.8961, 0.6211], ["H", "2i", -0.0163, 0.0079, 0.8951], ["H", "2i", 0.0172, 0.7852, 0.3514], ["H", "2i", 0.0334, 0.8253, 0.527], ["H", "2i", 0.0651, 0.6895, 0.5356], ["H", "2i", 0.111, 0.4169, 0.5492], ["H", "2i", 0.1414, 0.0161, 0.3064], ["H", "2i", 0.2187, 0.6678, 0.1419], ["H", "2i", 0.2749, 0.5835, 0.9678], ["H", "2i", 0.3088, 0.006, 0.8922], ["H", "2i", 0.3847, 0.2231, 0.1363], ["H", "2i", 0.4048, 0.2105, 0.6181], ["H", "2i", 0.4366, 0.1461, 0.4267], ["H", "2i", 0.4477, 0.7921, 0.2602], ["H", "2i", 0.4968, 0.6213, 0.6875], ["O", "2i", 0.032, 0.2365, 0.5005], ["O", "2i", 0.0588, 0.7858, 0.2648], ["N", "2i", 0.1753, 0.906, 0.6014], ["N", "2i", 0.2128, 0.9842, 0.7421], ["N", "2i", 0.2584, 0.56, 0.5949], ["N", "2i", 0.3737, 0.3693, 0.6664], ["N", "2i", 0.444, 0.9428, 0.7054], ["N", "2i", 0.5014, 0.4322, 0.7141], ["F", "2i", 0.0228, 0.3687, 0.187], ["F", "2i", 0.4774, 0.1311, 0.9612]], "relaxed_in": "r²SCAN+rVV10", "starting_structure": "a measured one from the Crystallography Open Database"}, "ground_state": {"method": "r²SCAN+rVV10", "program": "dft", "energy_above_hull_meV_per_atom": 290, "magnetic_order": "none"}, "notes_on_the_results": {"notes": ["Holes, whose edge lies at the zone-boundary point k = (0.5, 0, 0): 2.58 mₑ along b, 30.9 at 16° from [10−1] and 140 at 21° from a, with a harmonic mean of 7.02. Their density-of-states mass, with all bands and valleys, is 10.3 mₑ. At the edge's own wavevector, the next band lies 0.26 eV lower. Among the states within 0.1 eV of the edge, that vertical distance falls to about 0.03 eV.", "The remaining notes are on the crystal's structure and ground state.", "Its volume ends 6% smaller than in the measured structure from which it began. The calculation leaves out thermal and zero-point expansion."], "on_the_method": {"known_error": "We have no test on crystals of molecules or on bands as narrow as its electrons' and holes', whose masses depend strongly on the functional, and whose real carriers often hop as small polarons."}}, "run_times": {"this_property": ["r²SCAN+rVV10 single point with band energies, 6 runs (74 atoms, 16 k-points): from 18 s (bands at 1 k-point) to 2.1 min (bands at 295 k-points) on 16 vCPUs (Intel Xeon), summing to 6.8 min.", "BoltzTraP2, band interpolation and Boltzmann transport (74 atoms, 9 bands, 500 irreducible k-points): 7 s on 4 vCPUs (Intel Xeon).", "Together these used 1.8 vCPU-hours."]}}